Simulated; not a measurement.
{"formula": "CdSe", "space_group": "P6_3mc", "property": "a dopant's or impurity's charge states, levels and formation energy", "of": {"defect": "Be on Cd's site"}, "series": ["Guests on Cd's site in CdSe (P6_3mc)", "Be on Cd's site in different crystals"], "results": {"r²SCAN+rVV10": {"method": {"name": "r²SCAN+rVV10 supercell at one k-point, searched from several starting structures in PBEsol, corrected for its size, and set against HSE06's band edges, with the energies of the states that are stable or nearly so from a larger supercell of 96 atoms at four k-points", "program": "VASP 6.6.1 for the supercells and the alignment of the band edges, and our DFT code for the host's permittivities, gap in HSE06 and competing phases, with our own scripts for the search, the relaxations and the size correction", "known_error": "As it's run here, against 16 measured levels of s and p elements on a site (12 in Si or Ge), this method was 0.09 eV off on average, or 7% of the gap (34% at worst), where guessing mid-gap is 31% off. That passed our mark. It gave no value for 2 more. The tests of the method as it's run here weren't blind: the calculation, and our rules for which values count, were refined after results on those cases had been seen, though nothing was fitted to them. Formation energies were checked only for 8 interstitial 3d metals in Si, and were 0.43 eV (16%) from measured ones on average, and mostly too low.", "formation_energies": "They are VASP's, all raised by 0.09 eV, which is our DFT code's difference from it on single points at a charge of 0, each with its own elements. That is because VASP's PAW files here are lighter."}, "values": {"host_band_gap_in_HSE06_eV": 1.58, "stable_charges": [0], "transition_levels": [], "formation_energy_with_fermi_level_at_valence_band_top_eV": {"+2": 1.09, "0": 0.42}, "formation_energy_with_fermi_level_in_mid_gap_eV": 0.42, "growth_for_these_energies": {"favours_the_defect": "most", "chemical_potentials_from_elements_at_0_K_eV": {"Be": -0.43, "Cd": 0.0}, "in_equilibrium_with": ["solid BeSe from the Materials Project"]}}, "bader_charges": {"method": "Bader's partition of r²SCAN+rVV10's density in our DFT code, on VASP's structures and spins, in units of e. They are usually much smaller than formal charges.", "by_the_cell's_charge": {"0": {"guest": 1.64, "atom_that_it_replaces": 0.82, "nearest_neighbours": [{"element": "Se", "count": 4, "mean_charge": -1.02, "in_the_perfect_crystal": -0.82}]}}}, "second_code": {"method": "Our DFT code repeated the stable states in r²SCAN+rVV10 as single points on VASP's structures and spins, with its own PAW files and its own energies of the elements. It then searched each for a lower electronic state, with the spin free and the atoms held. The structures, the band edges, any change in a larger supercell and any hydrogen-like estimate are taken from the first calculation, so those aren't checked.", "formation_energy_from_the_elements_in_mid_gap": {"VASP_eV": -0.1, "dft_eV": -0.01}, "search_by_charge": {"0": "It found no state more than 0.05 eV lower."}}}, "HSE06": {"method": {"name": "HSE06 supercell at one k-point, with the atoms relaxed from where r²SCAN+rVV10 left them after a search in PBEsol, and corrected for its size, with r²SCAN+rVV10's changes of energy in a larger supercell of 96 atoms at four k-points", "program": "Our DFT code, after the semilocal runs in VASP 6.6.1, with our own scripts for the search, the relaxations and the size correction", "known_error": "As it's run here, against 18 measured levels of s and p elements on a site (13 in Si or Ge), this method was 0.08 eV off on average, or 9% of the gap (36% at worst), and mostly too high, where guessing mid-gap is 32% off. That passed our mark. The tests of the method as it's run here weren't blind: the calculation, and our rules for which values count, were refined after results on those cases had been seen, though nothing was fitted to them."}, "values": {"host_band_gap_eV": 1.58, "stable_charges": [0], "transition_levels": []}}, "DD-RSH-CAM": {"method": {"name": "DD-RSH-CAM supercell at one k-point, with the atoms relaxed from where r²SCAN+rVV10 left them after a search in PBEsol, and corrected for its size, with r²SCAN+rVV10's changes of energy in a larger supercell of 96 atoms at four k-points", "program": "Our DFT code, after the semilocal runs in VASP 6.6.1, with our own scripts for the search, the relaxations and the size correction", "known_error": "As it's run here, against 16 measured levels of s and p elements on a site (13 in Si or Ge), this method was 0.10 eV off on average, or 10% of the gap (42% at worst), and mostly too high, where guessing mid-gap is 31% off. That passed our mark. It gave no value for 2 more. The tests of the method as it's run here weren't blind: the calculation, and our rules for which values count, were refined after results on those cases had been seen, though nothing was fitted to them."}, "values": {"host_band_gap_eV": 2.1, "stable_charges": [2, 0], "further_charges_may_be_stable": true, "transition_levels": [{"charges": "+2/0", "above_valence_band_eV": 0.06, "below_conduction_band_eV": 2.05}]}}}, "agreement": "The functionals r²SCAN+rVV10, HSE06 and DD-RSH-CAM disagree on whether this defect can turn positive (a donor level): in r²SCAN+rVV10 and HSE06 it is stable at a charge of 0; in DD-RSH-CAM at +2 and 0. A level counts here however deep it is, and needn't dope the crystal. Further charges may be stable in DD-RSH-CAM. No level has a value in two of them. These results aren't independent: the hybrids start from r²SCAN+rVV10's structures and spins, or from each other's, and try no other charge, and r²SCAN+rVV10 takes HSE06's band edges.", "formation_energy_from_the_elements_in_mid_gap": {"about": "The guest comes from its element at 0 K, and any atom that it replaces returns to its own, so no compound limits their chemical potentials. The Fermi level is in the middle of HSE06's gap, and each method has its own lowest charge there. The elements have r²SCAN's structures and magnetic orders in each method, but for weak moments and moves worth under 0.05 eV, and any change that r²SCAN found in a larger supercell is added in each. Unless it's noted otherwise, the r²SCAN and rev-vdW-DF2 values are VASP's, shifted by our DFT code's difference from it on single points in r²SCAN. The HSE06 value comes from the same code and supercells as its levels, with no dispersion forces. The rev-vdW-DF2 value comes from single points in VASP on r²SCAN's structures and spins, at each charge within 0.5 eV of the lowest in r²SCAN. HSE06's and rev-vdW-DF2's formation energies haven't been checked against measurements.", "r²SCAN+rVV10": {"program": "VASP, shifted towards our DFT code", "charge": 0, "energy_eV": -0.01}, "HSE06": {"program": "our DFT code", "charge": 0, "energy_eV": -0.04, "by_charge_with_fermi_level_at_valence_band_top_eV": {"0": -0.04}}, "rev-vdW-DF2": {"program": "VASP, shifted towards our DFT code", "charge": 0, "energy_eV": -0.28}, "agreement": {"on_the_sign": "too near zero to tell", "spread_eV": 0.27, "spread_as_percent_of_the_mean_size": 245}}, "explaining_quantities": {"about": "These are for the first supercell, and the charges that came out stable, except those whose energy is only an estimate. Each functional relaxes from the last one's structure, and stops once it's predicted to gain under 8 meV more (16 in r²SCAN, after its first step), so distances may be a few hundredths of an Å off its own minimum, or still the last one's. One k-point can split bonds that should be equal, by as much as 6% for a soft centre in a narrow gap, and so a splitting of that size doesn't show a real distortion. A guest's move off its site may be false too. Orbitals are Kohn–Sham ones at the supercell's one k-point, which misses the band edges, and count from that functional's own valence-band top with no correction for the cell's charge, so they aren't transition levels. The nearest atoms needn't all be bonded.", "host_band_edges_on_r²SCAN+rVV10's_structure_with_the_mean_potentials_aligned": {"r²SCAN+rVV10": {"valence_band_top_eV": 0.0, "conduction_band_bottom_eV": 1.07}, "HSE06": {"valence_band_top_eV": -0.29, "conduction_band_bottom_eV": 1.3}}, "host_static_permittivity_in_r²SCAN_principal_values": [9.4, 9.4, 9.9], "r²SCAN+rVV10": {"moments_and_shares": "within VASP's atomic spheres", "nearest_atoms_of_the_replaced_atom_Å": {"Se": [2.64, 2.64, 2.64, 2.65]}, "by_charge": {"0": {"no_atom_moved_in_this_functional": true, "nearest_atoms_Å": {"Se": [2.3, 2.31, 2.31, 2.32]}, "guest_off_its_site_Å": 0.02, "largest_move_of_a_host_atom_Å": 0.34, "the_cell's_moment_μB": 0, "highest_filled_orbital": {"eV": -0.2, "percent_on_the_guest": 0}, "lowest_empty_orbital": {"eV": 2.11, "percent_on_the_guest": 1}}}}, "HSE06": {"moments_and_shares": "Hirshfeld's and Voronoi's, in our DFT code", "nearest_atoms_of_the_replaced_atom_Å": {"Se": [2.64, 2.64, 2.64, 2.65]}, "by_charge": {"0": {"no_atom_moved_in_this_functional": true, "nearest_atoms_Å": {"Se": [2.3, 2.31, 2.31, 2.32]}, "guest_off_its_site_Å": 0.02, "largest_move_of_a_host_atom_Å": 0.34, "the_cell's_moment_μB": 0, "highest_filled_orbital": {"eV": -0.21, "percent_on_the_guest": 0}, "lowest_empty_orbital": {"eV": 2.63, "percent_on_the_guest": 1}}}}, "DD-RSH-CAM": {"moments_and_shares": "Hirshfeld's and Voronoi's, in our DFT code", "nearest_atoms_of_the_replaced_atom_Å": {"Se": [2.64, 2.64, 2.64, 2.65]}, "by_charge": {"+2": {"nearest_atoms_Å": {"Se": [2.19, 2.2, 2.29, 2.3]}, "guest_off_its_site_Å": 0.33, "largest_move_of_a_host_atom_Å": 0.99, "the_cell's_moment_μB": 0, "highest_filled_orbital": {"eV": -0.3, "percent_on_the_guest": 0}, "lowest_empty_orbital": {"eV": 2.64, "percent_on_the_guest": 1}}, "0": {"no_atom_moved_in_this_functional": true, "nearest_atoms_Å": {"Se": [2.3, 2.31, 2.31, 2.32]}, "guest_off_its_site_Å": 0.02, "largest_move_of_a_host_atom_Å": 0.34, "the_cell's_moment_μB": 0, "highest_filled_orbital": {"eV": -0.21, "percent_on_the_guest": 0}, "lowest_empty_orbital": {"eV": 3.17, "percent_on_the_guest": 1}}}}}, "structure": {"host": {"relaxed_in": "r²SCAN+rVV10", "relaxed_by": "our DFT code", "cell": {"a": 4.316, "c": 7.043}, "sites": [["Cd", "2b", "1/3", "2/3", 0], ["Se", "2b", "1/3", "2/3", 0.3757]], "starting_structure": "a measured one from the Crystallography Open Database"}, "defect_in_r²SCAN+rVV10": {"supercell_vectors_Å": [[8.633, 0.0, -7.043], [-4.316, 7.476, -7.043], [4.316, 7.476, 7.043]], "the_16_nearest_atoms_from_the_guest_by_charge_Å": {"0": [["Se", -1.88, -1.09, -0.77], ["Se", 0.0, 2.17, -0.78], ["Se", 1.88, -1.1, -0.77], ["Se", 0.01, 0.0, 2.32], ["Cd", -2.1, -1.21, 3.43], ["Cd", 2.1, 3.64, 0.01], ["Cd", 0.01, 2.43, 3.44], ["Cd", -4.22, -0.01, 0.01], ["Cd", -2.1, -1.22, -3.45], ["Cd", 0.01, 2.43, -3.45], ["Cd", 2.12, -1.23, 3.44], ["Cd", 2.11, -1.23, -3.44], ["Cd", 4.23, -0.01, -0.05], ["Cd", 2.11, -3.66, 0.0], ["Cd", -2.12, 3.66, -0.04], ["Cd", -2.11, -3.67, -0.04]]}}}, "notes": {"on all the methods": ["Charges from +2 to −2 were calculated, in a supercell of 48 atoms whose images lie 11.1 Å apart. There, at one mean-value k-point, away from Γ, VASP relaxed 25 defect structures with PBEsol, and then, with r²SCAN+rVV10, the best at each charge that the defect held. A relaxation stops, often at its first step in the second functional, once it is predicted to gain under 4 meV more in the first or 8 meV in the second (16 after its first step), and that gain is counted. One that runs out of steps may have up to 50 meV left. The size correction (after Kumagai and Oba) uses a static permittivity of 9.4 to 10.0 by axis. Of the structures in PBEsol, 4 began from random distortions, at a charge of 0. Where PBEsol left other forms near the best there, the lowest few were relaxed in r²SCAN+rVV10 too. Last, one in PBEsol began from the best structure of a nearby charge. That stage found no clearly lower state that is counted.", "An electron that might trap itself beside it wasn't sought.", "Only the nearest neighbours are listed, so longer bonds may be left out.", "Every value leaves out spin–orbit coupling, which in r²SCAN+rVV10 narrows the host's gap by 0.12 eV (11%).", "The host was relaxed with its symmetry kept. On a coarser k-mesh that both codes took, VASP's gap with the supercell's PAW files differs from our DFT code's in HSE06 by −0.005 eV (−0.3%), and in DD-RSH-CAM by +0.011 eV (+0.5%).", "DD-RSH-CAM's share of exact exchange comes from the electronic permittivity in r²SCAN, and wasn't made self-consistent. Fitted to the screening in the random-phase approximation on r²SCAN's bands, its inverse range is 1.19 Å⁻¹.", "The search can still miss a lower structure. In 91 settled defects of a random sample, twelve further random starting structures at each charge that they held lowered the least energy at some Fermi level by over 0.1 eV in 11, in r²SCAN's first supercell. The median of those falls was 0.4 eV (17% of the gap), and the largest 1.9 eV. Counting unstable charges too, 27 of 424 states fell by over 0.1 eV. This record's values include no such further random structures.", "To scale any error here, 0.1 eV is 6.3% of this crystal's gap in HSE06. The tests and other runs of ours that the methods' notes cite mostly used earlier builds of the programs."], "on r²SCAN+rVV10": ["Aligned by the mean electrostatic potential, HSE06's valence-band top lies 0.29 eV below r²SCAN+rVV10's, and its conduction-band bottom 0.22 eV above r²SCAN+rVV10's, whose gap is 1.07 eV with the supercell's settings. Unless it is said below, a deep level stays put while those edges move, so its depth changes by that edge's shift.", "With r²SCAN+rVV10, VASP also relaxed the states that are stable or nearly so in a larger supercell, of 96 atoms whose images lie 14.1 Å apart, and corrected them likewise. That changed their energies by −0.05 eV at 0. In that cell they and the perfect crystal were last relaxed with four k-points in place of one, which by itself changed their energies by up to 0.01 eV. The results include those changes, while the structures are the first cell's. Any other charge takes the change of the nearest one that was repeated. Counting from the valence-band top, the first cell alone gave no level in the gap.", "The defect is neutral at every Fermi level, with no level in the gap. No positive state was found to be stable in the gap (though the crossing (+2/0) lies only 0.34 eV inside the valence band).", "At a charge of 0, it has 4 Se at 2.31 Å, where Cd had 4 Se at 2.64 Å.", "At a charge of +2 it or the atoms near it can rearrange, but the best such structure that was found misses being stable by 0.67 eV where it comes nearest: it has 4 Se at 2.20 to 2.31 Å, where Cd had 4 Se at 2.64 Å, and lies 0.3 Å off the site, and 2 Se atoms have moved 1.0 Å towards the defect's site, and two Se have formed a bond of 2.41 Å.", "The chemical potentials rest on energies at 0 K in r²SCAN+rVV10, by our DFT code, of the elements, the host and any competing phases, each relaxed within its symmetry and searched for lower magnetic states in small cells. Those phases were picked from lists of known and predicted crystals by earlier calculations and learned potentials' estimates, so one may have been missed. Unmeasured cells that seem to be only the host with a little of the guest weren't counted.", "The formation energy depends only on the difference between the two chemical potentials, and other pairs may give the same."], "on HSE06": ["Our DFT code then relaxed the perfect cell and two of the defect's structures in HSE06, on the same lattice but without dispersion forces. The perfect cell's atoms hardly moved. The valence-band top and the gap of 1.58 eV are HSE06's by our DFT code for the crystal's own cell, whose atoms were relaxed likewise, but on a k-mesh and with its symmetry kept. That hardly changed the gap.", "At each structure's end our DFT code searched for a lower electronic state, with the net spin free. The atoms were held in that search, so it can miss a state that is lower only once they have moved. For the states that count it found none more than 0.03 eV lower.", "With r²SCAN+rVV10, VASP also relaxed the states that are stable or nearly so in a larger supercell, of 96 atoms whose images lie 14.1 Å apart, and corrected them likewise. That changed their energies by −0.05 eV at 0. In that cell they and the perfect crystal were last relaxed with four k-points in place of one, which by itself changed their energies by up to 0.01 eV. HSE06 wasn't run in that cell, and its energies at those charges are given the same changes. Any other charge takes the change of the nearest one that was repeated.", "The defect is neutral at every Fermi level, with no level found in the gap. No positive state was found to be stable in the gap (though the crossing (+2/0) lies only 0.17 eV inside the valence band). No negative state was found to be stable in the gap.", "Counting from the valence-band top, the study from r²SCAN+rVV10's energies, in the same gap, has no level in the gap.", "At a charge of 0, it has 4 Se at 2.31 Å, where Cd had 4 Se at 2.64 Å.", "At a charge of +2 it can rearrange, but the best such structure that was found misses being stable by 0.34 eV where it comes nearest: it has 4 Se at 2.19 to 2.30 Å, where Cd had 4 Se at 2.64 Å, and lies 0.3 Å off the site, and 2 Se atoms have moved 1.0 Å towards the defect's site, and two Se have formed a bond of 2.38 Å.", "The defect's own relaxation in HSE06 gained 0.01 eV at +2 and 0.00 eV at 0."], "on DD-RSH-CAM": ["Our DFT code then relaxed the perfect cell and two of the defect's structures in DD-RSH-CAM, on the same lattice but without dispersion forces. The perfect cell's atoms hardly moved. The valence-band top and the gap of 2.10 eV are DD-RSH-CAM's by our DFT code for the crystal's own cell, whose atoms were relaxed likewise, but on a k-mesh and with its symmetry kept. That hardly changed the gap. DD-RSH-CAM's share of exact exchange falls from 100% at short range to 16% at long range, which is the inverse of the crystal's electronic permittivity, and is half way between at 0.4 Å.", "At each structure's end our DFT code searched for a lower electronic state, with the net spin free. The atoms were held in that search, so it can miss a state that is lower only once they have moved. For the states that count it found none more than 0.03 eV lower.", "With r²SCAN+rVV10, VASP also relaxed the states that are stable or nearly so in a larger supercell, of 96 atoms whose images lie 14.1 Å apart, and corrected them likewise. That changed their energies by −0.05 eV at 0. In that cell they and the perfect crystal were last relaxed with four k-points in place of one, which by itself changed their energies by up to 0.01 eV. DD-RSH-CAM wasn't run in that cell, and its energies at those charges are given the same changes. Any other charge takes the change of the nearest one that was repeated.", "As the Fermi level rises through the gap, the defect's charge goes from +2 to 0. (+2/0) lies 0.06 eV above the valence-band top and 2.05 eV below the conduction-band bottom. It takes more than one electron at once, and there the charge +1 lies at most 0.06 eV higher (which is what a free hole adds to the charge of 0), so the size of any negative U isn't known. No negative state was found to be stable in the gap.", "Counting from the valence-band top, the study from r²SCAN+rVV10's energies, in HSE06's gap of 1.6 eV, has no level in the gap.", "At a charge of 0, it has 4 Se at 2.31 Å, where Cd had 4 Se at 2.64 Å. At a charge of +2, it has 4 Se at 2.19 to 2.30 Å, where Cd had 4 Se at 2.64 Å, and lies 0.3 Å off the site, and 2 Se atoms have moved 1.0 Å towards the defect's site, and two Se have formed a bond of 2.37 Å.", "The defect's own relaxation in DD-RSH-CAM gained 0.01 eV at +2 and 0.00 eV at 0.", "That near the valence-band top, and at so high a charge, (+2/0) may not lie in the gap at all, given the error of the correction for the cell's size.", "This Be has no valence electron left to give once the defect's charge is 0, so at +2 the further holes are on the host's atoms."]}, "run_times": ["HSE06 single point, with a search for lower states, in our DFT code (48 atoms): 189 s on 8 vCPUs (AMD EPYC).", "HSE06 relaxation, with a search for lower states, in our DFT code, 3 runs (48 atoms): 92 to 438 s each on 8 vCPUs (AMD EPYC, Intel Xeon).", "HSE06 band edges of the host in our DFT code (4 atoms): 6 s on 16 vCPUs (AMD EPYC).", "HSE06 relaxation of the host's own cell in our DFT code (4 atoms): 55 s on 8 vCPUs (Intel Xeon).", "DD-RSH-CAM single point, with a search for lower states, in our DFT code (48 atoms): 236 s on 8 vCPUs (AMD EPYC).", "DD-RSH-CAM relaxation, with a search for lower states, in our DFT code, 3 runs (48 atoms): 107 to 632 s each on 8 vCPUs (AMD EPYC, Intel Xeon).", "DD-RSH-CAM band edges of the host in our DFT code (4 atoms): 9 s on 16 vCPUs (AMD EPYC).", "DD-RSH-CAM relaxation of the host's own cell in our DFT code (4 atoms): 51 s on 8 vCPUs (Intel Xeon).", "HSE06 single point of a reference in our DFT code, 2 runs (2 atoms): 12 to 17 s each on 8 vCPUs (AMD EPYC).", "r²SCAN+rVV10 single point, with a search for lower states, in our DFT code, 2 runs (48 atoms): 43 to 84 s each on 8 vCPUs (AMD EPYC).", "r²SCAN+rVV10 single point of a reference in our DFT code, 2 runs (2 atoms): 4 s each on 8 vCPUs (AMD EPYC)."]}